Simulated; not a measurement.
{"formula": "Ni2AuTe3", "space_group": "P-3m1", "property": "plasma frequency and Fermi velocity", "method": {"name": "r²SCAN", "program": "The DFT code and BoltzTraP2 26.3.1", "known_error": "In our tests on 28 metals, its plasma frequencies missed the measured ones by 13% in the median and were mostly too high, most of all in the magnets Fe and FeSn, at 1.7 and 2.6 times the measured."}, "notes": ["BoltzTraP2 interpolated the bands from 677 irreducible k-points. The sums over the Fermi surface are at 300 K, without spin–orbit coupling. The plasma frequency is Drude's, unscreened. All electrons are taken to have one mean free path λ, which isn't calculated. Correlations that make electrons heavier are left out."], "values": {"plasma_frequency_eV": 3.07, "rms_fermi_velocity_1e5_m_per_s": 4.76, "resistivity_times_mean_free_path_1e-16_ohm_m2": 26.3, "lowest_plasma_frequency_eV": 2.67, "highest_plasma_frequency_eV": 3.24, "resistivity_times_mean_free_path_along_best_axis_1e-16_ohm_m2": 24.0, "resistivity_times_mean_free_path_along_worst_axis_1e-16_ohm_m2": 32.4}, "structure": {"cell": {"a": 7.603, "c": 5.146}, "sites": [["Ni", "1a", 0, 0, 0], ["Ni", "3e", 0.5, 0, 0], ["Au", "2d", "1/3", "2/3", 0.3114], ["Te", "6i", 0.1747, 0.8253, 0.7592]], "relaxed_in": "r²SCAN", "starting_structure": "a calculated one from the Alexandria database"}, "ground_state": {"method": "r²SCAN", "program": "dft", "energy_above_hull_meV_per_atom": 79, "magnetic_order": "none"}, "notes_on_the_results": {"notes": ["The plasma frequency is 3.24 eV in the ab plane and 2.67 along c, with a root mean square of 3.07. On their own k-mesh, these sums have 0.34 states per eV and atom at the Fermi level.", "The resistivity times λ is 24.0 × 10⁻¹⁶ Ω m² in the ab plane and 32.4 along c, with a harmonic mean of 26.3."]}, "run_times": {"this_property": ["r²SCAN single point with band energies, 7 runs (12 atoms, 200 k-points): from 8 s (bands at 108 k-points) to 41 s (bands at 677 k-points) on 16 vCPUs, summing to 3.0 min.", "BoltzTraP2, band interpolation and Boltzmann transport, 4 runs (12 atoms, 7 bands): from 5 s (255 irreducible k-points) to 7 s (108 irreducible k-points) on 4 vCPUs (AMD EPYC), summing to 25 s.", "Together these used 49 vCPU-minutes."]}}